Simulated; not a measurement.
{"formula": "LaCu2SnSb", "space_group": "P4/nmm", "property": "plasma frequency and Fermi velocity", "method": {"name": "r²SCAN", "program": "The DFT code and BoltzTraP2 26.3.1", "known_error": "In our tests on 28 metals, its plasma frequencies missed the measured ones by 13% in the median and were mostly too high, most of all in the magnets Fe and FeSn, at 1.7 and 2.6 times the measured."}, "notes": ["BoltzTraP2 interpolated the bands from 11625 irreducible k-points. The sums over the Fermi surface are at 300 K, without spin–orbit coupling. The plasma frequency is Drude's, unscreened. All electrons are taken to have one mean free path λ, which isn't calculated. Correlations that make electrons heavier are left out.", "The remaining notes are on the crystal's structure and ground state.", "r²SCAN puts grey tin, the reference for Sn, about 0.1 eV per atom too far below white tin, the metal (against the real difference in Mehl et al., arXiv:2010.07168). So a metal's formation energy can be about 0.1 eV too high for each Sn atom, as our fit to measured intermetallics also finds, with a wide scatter. That changes its energy above the hull only where elemental Sn is a competing phase."], "values": {"plasma_frequency_eV": 2.75, "rms_fermi_velocity_1e5_m_per_s": 7.46, "resistivity_times_mean_free_path_1e-16_ohm_m2": 54.3, "lowest_plasma_frequency_eV": 1.2, "highest_plasma_frequency_eV": 3.26, "resistivity_times_mean_free_path_along_best_axis_1e-16_ohm_m2": 40.8, "resistivity_times_mean_free_path_along_worst_axis_1e-16_ohm_m2": 159}, "structure": {"origin_choice": 2, "cell": {"a": 4.471, "c": 10.761}, "sites": [["La", "2c", 0.25, 0.25, 0.2449], ["Cu", "2a", 0.75, 0.25, 0], ["Cu", "2c", 0.25, 0.25, 0.6333], ["Sn", "2b", 0.75, 0.25, 0.5], ["Sb", "2c", 0.25, 0.25, 0.8684]], "relaxed_in": "r²SCAN", "starting_structure": "a calculated one from the Open Quantum Materials Database"}, "ground_state": {"method": "r²SCAN", "program": "dft", "energy_above_hull_meV_per_atom": 17, "magnetic_order": "none"}, "notes_on_the_results": {"notes": ["The plasma frequency is 3.26 eV in the ab plane and 1.20 along c, with a root mean square of 2.75. On their own k-mesh, these sums have 0.11 states per eV and atom at the Fermi level.", "The resistivity times λ is 40.8 × 10⁻¹⁶ Ω m² in the ab plane and 159 along c, with a harmonic mean of 54.3."]}, "run_times": {"this_property": ["r²SCAN single point with band energies (10 atoms, 200 k-points, bands at 50 k-points): 17 s on 4 vCPUs (AMD EPYC).", "r²SCAN single point with band energies, 25 runs (10 atoms, 200 k-points): from 12 s (bands at 105 k-points) to 50 s (bands at 1,163 k-points) on 16 vCPUs (AMD EPYC), summing to 13 min.", "BoltzTraP2, band interpolation and Boltzmann transport, 5 runs (10 atoms): from 4 s (5 bands, 50 irreducible k-points) to 20 s (5 bands, 1,560 irreducible k-points) on 4 vCPUs (AMD EPYC), summing to 41 s.", "BoltzTraP2, band interpolation and Boltzmann transport, 2 runs (10 atoms, 5 bands): 2.4 min (4,185 irreducible k-points) and 11 min (11,625 irreducible k-points) on 32 vCPUs (AMD EPYC).", "Together these used 11 vCPU-hours."]}}